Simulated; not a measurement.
{"formula": "C2H7GdO8S", "space_group": "P-1", "property": "surface energy and band edges", "of": {"face": "(0 1 -1)", "termination": "O, with H at 0.20 Å beneath it as cut"}, "method": {"name": "r²SCAN+rVV10 on a slab, with HSE06 for the band edges that are marked so", "program": "dft", "known_error": "Magnets with a gap are untested, and on ten faces of other crystals ionisation energies were on average 0.8 eV too low in r²SCAN and 0.4 eV off in HSE06, and up to 1.7 and 1.1 too low."}, "notes": ["The slab was started in the crystal's magnetic order, and no other was tried at the face.", "Layers, chains or molecules can stay where the learned potential left them, with forces under the limit, so the outer atoms' moves are unsure.", "The moments are sizes, for each element's outermost atoms, however deep those lie. Each is within a sphere whose radius is about 0.4 of its atom's shortest bond, so a change in that bond at the face changes the value by that alone.", "The cut breaks 7.0 Gd–O (2.48 to 2.53 Å) bonds per nm², for the two new faces together.", "The slab's atoms weren't shaken in DFT, so any distortion that orders the orbitals at the face may have been missed. In our tests with a U on six faces whose ions have a choice of orbitals, shaking lowered two surface energies, by 12 and 23%.", "The slab is bare and stoichiometric. A learned potential (PET-OMat, with Tb for Gd) chose its cut and starting positions, from which r²SCAN+rVV10 relaxed it, with its middle held. A reconstruction may have been missed.", "The remaining notes are on the crystal's structure and ground state.", "The gap in r²SCAN+rVV10 is typically 20 to 30% too narrow, by our tests.", "r²SCAN+rVV10 can choose the wrong magnetic order, or give one to a crystal that really has none."], "caution": "The crystal's structure or ground state is in some doubt; see the notes after the results.", "structure": {"cell": {"a": 6.693, "b": 6.812, "c": 8.557, "alpha": 111.68, "beta": 89.84, "gamma": 107.18}, "sites": [["Gd", "2i", 0.1185, 0.3524, 0.1323], ["H", "2i", 0.0724, 0.9794, 0.7109], ["H", "2i", 0.1155, 0.2038, 0.4268], ["H", "2i", 0.1759, 0.6812, 0.5069], ["H", "2i", 0.4036, 0.6842, 0.4486], ["H", "2i", 0.485, 0.1864, 0.2804], ["H", "2i", 0.4139, 1.0285, 0.8381], ["H", "2i", 0.4531, 0.9486, 0.3354], ["C", "2i", 0.2614, 0.8852, 0.1147], ["C", "2i", 0.4574, 0.0085, 0.2336], ["O", "2i", 0.0032, 0.1811, 0.3411], ["O", "2i", 0.1624, 0.5278, 0.7368], ["O", "2i", 0.1722, 0.6804, 0.0809], ["O", "2i", 0.1811, 0.9801, 0.0401], ["O", "2i", 0.21, 0.2594, 0.8457], ["O", "2i", 0.2524, 0.6254, 0.4119], ["O", "2i", 0.3166, 0.2498, 0.5743], ["O", "2i", 0.4885, 0.4487, 0.1681], ["S", "2i", 0.3005, 0.3986, 0.7473]], "relaxed_in": "r²SCAN+rVV10", "starting_structure": "a measured one from the Crystallography Open Database", "slab": {"atoms": 114, "thickness_A": 18.1, "surface_cell": {"a": 6.69, "b": 8.75, "gamma": 76.9}}}, "values": {"surface_energy_J_per_m2": 0.44, "ionisation_energy_eV": 7.62, "electron_affinity_eV": 2.87, "ionisation_energy_hse06_eV": 8.48, "electron_affinity_hse06_eV": 1.71, "gap_at_face_eV": 4.75, "tensile_surface_stress_averaged_over_directions_N_per_m": 0.2, "outer_atoms_move_out_from_slab_middle_A": {"O": 0.04}, "moment_within_spheres_of_topmost_atoms_μB": {"Gd": 6.85}, "their_moment_within_spheres_in_the_crystal_μB": {"Gd": 6.89}}, "ground_state": {"method": "r²SCAN+rVV10", "program": "dft", "energy_above_hull_meV_per_atom": 31, "magnetic_order": "ferromagnetic", "kind_of_order_is_decided_in_this_method": false}, "notes_on_the_results": {"notes": ["Another cut of this face gives 0.46 J/m².", "The remaining notes are on the crystal's structure and ground state.", "The magnetic order is undecided, since the lowest states are too close to rank with confidence."]}, "run_times": {"this_property": ["The learned potential PET-OMat, first guess at the structure, which DFT may not use (38 atoms): 14 s on 4 vCPUs (AMD EPYC).", "The learned potential PET-OMat, screening and relaxations of candidate slabs, 4 runs: from 2.7 min (at most 96 atoms, 1 face) to 17 min (at most 200 atoms, 9 faces) on 16 vCPUs (AMD EPYC), summing to 30 min.", "r²SCAN+rVV10 relaxation in a fixed cell, 8 runs (spin-polarised, cell with vacuum): from 59 s (76 atoms, 6 k-points, 9 steps) to 2.8 min (76 atoms, 6 k-points, 20 steps) on 16 vCPUs (AMD EPYC), summing to 14 min.", "r²SCAN+rVV10 single point, 15 runs (spin-polarised): from 16 s (38 atoms, 36 k-points) to 65 s (114 atoms, 9 k-points, cell with vacuum) on 16 vCPUs, summing to 9.4 min.", "r²SCAN+rVV10 single point with band energies, 6 runs (spin-polarised): from 10 s (38 atoms, 3×3×3 k-mesh, bands at 1 k-point) to 2.8 min (114 atoms, 9 k-points, bands at 20 k-points, cell with vacuum) on 16 vCPUs (AMD EPYC), summing to 8.9 min.", "HSE06 single point with band energies (38 atoms, 18 k-points, bands at 4 k-points, spin-polarised): 62 s on 16 vCPUs (AMD EPYC).", "HSE06 single point, 4 runs (76 atoms, 4 k-points, spin-polarised, cell with vacuum): 1.8 to 2.2 min each on 16 vCPUs (AMD EPYC), summing to 8.2 min.", "Together these used 19 vCPU-hours.", "These runs were for 4 cuts of its faces together."]}}